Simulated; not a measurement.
{"step": "Ru(dmpd)2* + H* → Ru(dmpd)* + Hdmpd*", "covered_by": "H*, 16 in the cell, or 10.1 a nm²", "abbreviations": {"dmpd": "2,4-dimethylpentadienyl, C7H11", "Hdmpd": "2,4-dimethyl-1,3-pentadiene, C7H12"}, "face": "Ru(0001)", "about": "Part of a network of reactions for the thermal atomic layer deposition of Ru on itself. The slab was cut from the crystal at rev-vdW-DF2's lattice (a = 2.711, c = 4.276 Å), and is 6.4 Å thick, with its lowest 50% of atoms held. In rev-vdW-DF2's tests of this slab with Cl, CO and an adatom, a finer k-mesh than the energies' moved an energy of adsorption by up to 0.01 eV (0.5%), a wider cell (where the site was the same) by 0.01 eV (0.6%), and more held layers by 0.07 eV (3.3%), where the percentages are of those energies' mean size.", "method": "Plane-wave PAW DFT in our DFT code. rev-vdW-DF2 made the structures and vibrations, from starts that learned potentials proposed, and r²SCAN+rVV10, optB88-vdW and RPBE are single points on those structures. optB88-vdW is close kin to rev-vdW-DF2, so their agreement shows little. RPBE has no dispersion, so it binds large fragments too weakly, to the slab and to each other. A star marks what is adsorbed. Energies are electronic, with no zero-point energy unless they say so. PET-MAD ran with D3 dispersion. The slab is Ru100, with its lowest 50 atoms held, in a cell of 1.59 nm² by 27.5 Å, with a dipole correction. Its k-mesh is 2×2 shifted for structures and 3×3 shifted for energies, which are extrapolated from a Gaussian smearing of 0.2 eV. Each energy had a search for lower electronic states. rev-vdW-DF2's also tested for a magnet, and the other methods have spin only where it found one. In a bond or a structure the slab's atoms are marked (s) and the layer's (l), and z is from the slab's highest atom under the layer alone. Atoms count as bonded within 1.22 times the sum of their covalent radii plus 0.1 Å, and hollows of different stacking aren't told apart. Wavenumbers are with the slab held still, so by the reduced mass the stretch of a bond to one of its atoms is too low, by up to about half where that atom is much the lighter. The layer is held still too, so the stretch of a heavy atom's bond to one of its light atoms can be several times too low. The layer's copies are spectators, and whatever the equation names is added to them. Every structure has that same count, which stay whole on the slab but are arranged anew, and its energy is taken against the layer alone, as its own search arranged it, which needn't be the lowest way. What is added can squeeze the spectators into the rest of a small cell, which can cost more than on a wide face at this coverage. Only a metal atom that is added, bare or in a complex, may bond to spectators, and not if one of its ligands is their like. Any other bond to one counts as another species, and so as another step. Whether such a layer would form, or last at a process's temperature, isn't tested here. Each reactant and product is at its lowest found, in a cell of its own with the whole layer. But Ru(dmpd)2* was sought by landing the free molecule, so a lower form may lie behind a barrier. A path may pass through such a form, and the values still count from the given one.", "the_layer_alone_in_rev-vdW-DF2": {"copies_by_their_bonds": {"H to 3 Ru": 16}}, "search": "The learned potential PET-MAD began 64 scans, tried tops in 96 further arrangements of the spectators, and refined the lowest. Another search began from a low pose of Ru(dmpd)2* that DFT had relaxed. DFT tried only the lowest few paths, and a lower one may exist. Moves between sites, of the spectators too, are taken to be faster than the step.", "known_errors": ["Against 15 barriers of small molecules on Ru, Rh, Ir and NiAl, derived from measurements (three are those of functionals that match molecular beams, one of them RPBE), the mean absolute error was 0.41 eV (46% of the mean size) in rev-vdW-DF2, 0.50 (55%) in r²SCAN+rVV10, 0.35 (39%) in optB88-vdW and 0.16 (18%) in RPBE. On average rev-vdW-DF2 put the 7 from the gas 0.56 eV (77%) too low, the 5 splittings on the surface 0.29 eV (31%) too low and the 3 recombinations 0.28 eV (22%) too high. In rev-vdW-DF2, 29 differences between them of over 0.2 eV (0.87 on average) were 58% off, and 86% had the right sign. So rev-vdW-DF2 missed our pass mark (0.2 eV and 25%, with differences under 50% off and 85% right in sign). RPBE met it. Trends between faces are barely tested. No measured case had a halogen, a precursor or a large ligand, or was on Mo or a silicide.", "In all 26 whole reactions that were checked against tabulated enthalpies (of metal halides, carbonyls and RuO₄), all four methods put the way from the gaseous precursor to the film too far uphill, by a mean 1.6 to 1.9 eV a molecule (47% to 57% of the mean size). Their spread doesn't show this error, and how it's shared among the steps is unknown.", "That check is of clean faces. Among spectators only two values were checked, water's binding among O on Ru and CO's barrier to burning among O on Rh (with 0.44 of a layer, against the measured 0.5), and the mean absolute error was 0.18 eV (20% of the mean size) in rev-vdW-DF2, 0.33 (37%) in r²SCAN+rVV10, 0.18 (21%) in optB88-vdW and 0.27 (30%) in RPBE. These are too few for a pass.", "A lower arrangement may exist. A fragment that is no step's reactant has seldom had such a start.", "It found one for 1 of the 2 that had none.", "In 14 random cases with no spin in the narrower cells, VASP's r²SCAN+rVV10 gave the saddles' heights over their two ends within 0.008 eV of this program's on average (1.0% of their mean size), and 0.04 eV at worst."], "outcome": "On the lowest proposed path DFT couldn't converge this step's saddle, so the barrier is only an estimate, which may be too high or too low. The top is no stationary point: DFT relaxed it with its reacting coordinates held where PET-MAD's path was highest, and with springs on any other bond within the adsorbate that was about to part. ", "in_rev-vdW-DF2": {"apart": {"Ru(dmpd)2*": "C to 1 Ru; C to 3 Ru", "H*": "H to 3 Ru"}, "at_the_top": {"bonds_to_the_slab_Å": {"C20–Ru(s)": [2.13], "C30–Ru(s)": [2.32], "C31–Ru(s)": [2.19, 2.19, 2.25], "H32–Ru(s)": [1.97], "H33–Ru(s)": [1.92], "H38–Ru(s)": [1.78, 1.83, 1.84]}, "own_bonds_Å": {"Ru1–C2": 2.18, "Ru1–C5": 2.21, "C2–C5": 1.43, "C5–C6": 1.5, "Ru1–C10": 2.24, "C5–C10": 1.43, "Ru1–C12": 2.2, "C10–C12": 1.43, "Ru1–C13": 2.11, "C12–C13": 1.44, "C12–C16": 1.5, "Ru1–C20": 2.22, "Ru1–H21": 1.78, "C20–H21": 1.27, "Ru1–C23": 2.17, "C20–C23": 1.48, "C23–C24": 1.53, "C23–C28": 1.43, "C28–C30": 1.42, "C30–C31": 1.47, "C31–H32": 1.21, "C31–H33": 1.17, "C30–C34": 1.52}, "bader_charge_e": -0.43, "bader_charges_e": {"Ru1": 0.61, "C2": -0.11, "C5": -0.07, "C6": 0.02, "C10": -0.1, "C12": -0.05, "C13": -0.1, "C16": 0.03, "C20": -0.27, "C23": -0.08, "C24": 0.04, "C28": -0.02, "C30": -0.06, "C31": -0.35, "C34": 0.02}, "work_function_eV": {"the_layer_alone": 5.28, "with_it": 4.03}, "wavenumbers_cm-1": "64i 40 60 67 80 106 110 122 142 151 174 182 186 209 211 220 232 237 264 273 292 305 332 356 379 390 402 402 431 433 444 463 507 511 537 546 586 620 686 758 804 812 830 847 857 864 898 920 954 958 966 978 983 983 988 995 998 1004 1006 1009 1017 1045 1046 1080 1092 1123 1178 1179 1201 1273 1285 1294 1339 1342 1346 1352 1354 1355 1365 1386 1399 1414 1418 1423 1424 1434 1437 1439 1446 1465 1474 1482 1526 1788 2269 2833 2899 2910 2925 2926 2927 2984 2985 2988 2991 3001 3010 3014 3019 3020 3041 3042 3068 3097", "to_the_nearest_spectators_Å": ["H21–H(l) 2.04", "H9–H(l) 2.25", "H17–H(l) 2.46"]}}, "notes": ["Some of the clean face's values are from a cell of another width.", "The clean face's top is no saddle."], "run_times": ["a search for a fragment's layers with the learned potential PET-MAD (138 atoms): 2,236 s on 16 vCPUs (AMD EPYC).", "anneals by molecular dynamics, and relaxations with a learned potential, and not DFT (116 atoms): 110 s on one shared H100.", "relaxations with a learned potential, and not DFT (116 atoms): 1 s on one shared H100.", "rev-vdW-DF2 relaxation of a slab in our DFT code, 5 runs (116 atoms): 65 to 224 s each on 16 vCPUs (AMD EPYC, Intel Xeon).", "rev-vdW-DF2 single point on a slab in our DFT code, with a search for lower electronic states, 4 runs (116 to 154 atoms): 39 to 1,373 s each on 16 vCPUs (AMD EPYC, Intel Xeon).", "a search for a fragment's poses with the learned potential PET-MAD (137 atoms): 585 s on 16 vCPUs (AMD EPYC).", "a search for a step's saddles with the learned potential PET-MAD, 3 runs (138 to 154 atoms): 7,034 to 12,504 s each on 16 vCPUs (AMD EPYC, Intel Xeon).", "a search for a fragment's poses among spectators with the learned potential PET-MAD (153 atoms): 781 s on 16 vCPUs (Intel Xeon).", "rev-vdW-DF2 search for a saddle and its ends in our DFT code, with the learned potential PET-MAD choosing the steps, 2 runs (154 atoms): 13,732 to 14,622 s each on 16 vCPUs (AMD EPYC, Intel Xeon).", "r²SCAN+rVV10 single point on a slab in our DFT code, with a search for lower electronic states, 2 runs (116 to 154 atoms): 326 to 775 s each on 16 vCPUs (AMD EPYC, Intel Xeon).", "optB88-vdW single point on a slab in our DFT code, with a search for lower electronic states, 2 runs (116 to 154 atoms): 128 to 351 s each on 16 vCPUs (AMD EPYC, Intel Xeon).", "RPBE single point on a slab in our DFT code, with a search for lower electronic states, 2 runs (116 to 154 atoms): 71 to 147 s each on 16 vCPUs (AMD EPYC, Intel Xeon).", "rev-vdW-DF2 relaxation of a held top in our DFT code, with the learned potential PET-MAD choosing the steps (154 atoms): 606 s on 16 vCPUs (Intel Xeon).", "rev-vdW-DF2 force constants of an adsorbate by finite differences in our DFT code, 7 runs (154 atoms): 1,688 to 3,874 s each on 16 vCPUs (Intel Xeon)."]}